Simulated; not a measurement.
{"property": "capture of carriers at a defect's level", "host": "β-Ga₂O₃", "formula": "Ga2O3", "space_group": "C2/m", "defect": "Cl on a site of O next to Ge on a site of Ga", "symbol": "Cl_O–Ge_Ga", "level": "(+1/0)", "lies_on": "site 1 of Ga's 2 kinds (4 O at a mean 1.84 Å in the crystal) and site 1 of O's 3 kinds (3 Ga at a mean 1.91 Å in the crystal)", "series": ["Capture at the levels of Cl_O–Ge_Ga in β-Ga₂O₃", "Capture at the (+1/0) level of Cl_O in β-Ga₂O₃, alone and with a neighbouring defect", "Capture at the (+1/0) level of Ge_Ga in β-Ga₂O₃, alone and with a neighbouring defect"], "method": "Every value is calculated by DFT, and not measured, in our plane-wave PAW DFT code. Each is under its method's name: the screened hybrid HSE06; DD-r²SCAN, which is r²SCAN with a share of 1/ε∞ = 0.265 of unscreened exact exchange; the middle-range hybrid HISS; or plain r²SCAN, whose gap is too narrow. The cell has 170 sites, on r²SCAN's lattice, with one mean-value k-point and smooth cutoffs centred on 510 eV (HSE06 and HISS) and 540 eV (DD-r²SCAN and r²SCAN). Each charge's start came from a search of many sites, shapes and spins in r²SCAN and HSE06, on an earlier build. HSE06 relaxed those starts. To find two states that a downhill path joins, one charge's structure is then given the other charge and relaxed. Each method relaxed both states at those spins, and followed each along the line through the minima, with closed shells kept unpolarised. Lower electronic states were searched for at both minima's structures, and not at the other points. The points take a looser SCF tolerance than the default, which moved a test's energy by under 0.2 meV. Where the carrier leaves its orbital on the defect, the difference of the two curves is extended as a straight line. Levels have Kumagai and Oba's correction (Phys. Rev. B 89, 195205), and count from that method's own band edges. The ions beyond the cell are added, as a second vibration that a point charge displaces, to the relaxation energies, Huang–Rhys factors, light, barriers and cross-sections. Cross-sections follow Alkauskas, Yan and Van de Walle (Phys. Rev. B 90, 075202), on each method's anharmonic curves. All take HSE06's electron–phonon coupling with the bands within 26 meV of the edge, uncorrected for the cell's charge, and a point charge's Sommerfeld factor at HSE06's harmonic mean mass. That analysis is by our own code. There is no spin–orbit coupling, dispersion term, vibrational entropy or narrowing of the gap by vibrations.", "lab_check": {"result": "This kind missed most of the marks that were set before it was compared with measurements. Only its levels passed. The figures are HSE06's, mostly for Si, Ge and GaN, and no gate oxide or silicon nitride was checked.", "levels": "Passed in HSE06 and DD-r²SCAN, and missed in the other two. 55 of 57 were found, and missed by 0.13 eV on average (10% of the gap), and by up to 0.67. DD-r²SCAN's missed by 0.13, HISS's by 0.18 and r²SCAN's by 0.28. Differences within a host missed by 0.14 eV, which is 90% of their mean size, though those over 0.2 eV had the right sign in 93% of pairs. The only three in oxides (Ga₂O₃ and ZnO) were all about 0.4 eV too shallow (34 to 71% of their depth). HSE06's gaps of GaN and AlN are 8% too narrow, and the other hybrids' 5 to 16% too wide. Oxides' gaps may be further off.", "relaxation_energies": "Missed. 20 were too large by 0.17 eV on average (53% of the measured mean), as an offset and not a factor, and the other hybrids' were larger still. In GaN about 0.07 eV of that comes from how the measured ones are defined. Changes within a host were good to 28%, and those over 0.1 eV had the right sign in 96% of pairs. Ten phonon energies were 37% too low, largely as they leave out the ions beyond the cell.", "light": "Missed. All 16 energies were too low, by 0.45 eV on average (17%; DD-r²SCAN's missed by 12% and HISS's by 11%) and by up to 1.3 in ZnO, though changes over 0.2 eV within a host all had the right sign. Ten widths in GaN were within 11% on average, but their order was unreliable.", "cross_sections": "Missed badly. 30 of 44 got a value. The 16 that release under three times their relaxation energy were off by a median factor of 10, and by up to 10⁵. The other 14 were off by a median factor of about 6,000, and by up to 10¹⁰ or more, nearly all too low, as were all 7 at attractive centres.", "barriers": "Missed. The cross-sections' own had a value for only 11, which missed by 0.02 eV on average, or as much as their size. Of the 16 classical barriers on the curves, 8 were under 0.1 eV, and the rest were 0.12 to 2.3 eV. So a high barrier or a small cross-section here doesn't show that the real capture is slow."}, "known_error": "A random sample, of 69 levels of 25 defects, was repeated in HSE06 in a cell about twice as large, at one k-point. In gaps over 2 eV the levels moved by 0.3% of the gap on average, the relaxation energies by 1.5% of their mean and the barriers by 5% of theirs. In narrower gaps those were 1.3%, 7% and 27%, the last mostly in a few cases. Cross-sections typically moved under twofold, but at worst by over 10⁵ (in Ge). By the later, fuller set of those repeats, about one in nine distances between the minima, and one in seven Huang–Rhys factors, moved by 10% or more. Searching 26 crossings in all coordinates changed their barriers by about 20% of their mean, and lowered 5 by over 0.1 eV. In a small cell, VASP's HSE06 repeated 172 sums of the two relaxation energies to 0.3% of their mean in the wider gaps, and to 0.5% in the narrower. In one more it ended in another electronic state, and was 55% higher. A barrier that rests on an extended curve is rough. Searching 61 defects again, with three times the random moves, found a lower state at 7 of their 183 stable charges (4%).", "definitions": "Q is the mass-weighted distance along the straight line from the higher charge's minimum (x = 0) to the lower's (x = 1). A charge's relaxation energy is its energy at the other's structure above its own minimum. Its phonon energy is from the cell's curvature along Q about that minimum, and its Huang–Rhys factor counts the phonons in its relaxation. A barrier on the curves is the least classical energy at which the two states meet, with the carrier at its band's edge. Tunnelling or a crossing off the line can make a real activation energy far lower, and a repulsive centre's field adds to it. Marcus's is (released − λ)²/4λ, for the mean relaxation energy λ, where the two are within twofold. A capture is inverted if it releases more than the final charge's relaxation energy. Light's energies are vertical ones, between the level and that band's edge. They're given where they lie in the gap and both charges keep the carrier on the defect, and don't show that it glows. A width is at half height, for a Gaussian. It takes one vibration along the line for all those in the cell, and so is narrower than they would give wherever soft and stiff ones both take part. A cross-section is for direct capture by many phonons alone, into one final structure, and is the coefficient over √(3kT/m), with the density-of-states mass. It leaves out capture through excited or hydrogen-like states, other vibrations, Auger capture and light, so a real one can be far larger. The carrier is taken to be in its band, though many oxides trap holes by themselves. A host's atom between the sites, with an empty site beside it, has sometimes just swung aside by about 1 Å, with its bonds whole. A small v is a vacancy.", "notes_with_values_in_HSE06_unless_they_name_another_method": ["In this host HSE06 traps a hole with no defect, about 0.24 eV from its band's edge. So a defect binds one only by as much as its level is deeper than that.", "Some of these results are doubtful; see the notes after them."], "band_gap_eV": {"HSE06": 4.21, "DD-r²SCAN": 5.54, "HISS": 5.39, "r²SCAN": 3.02}, "level_above_valence_band_eV": {"HSE06": 3.66, "DD-r²SCAN": 4.5, "HISS": 4.41, "r²SCAN": 2.78}, "distance_between_the_minima_u½Å": {"HSE06": 2.83, "DD-r²SCAN": 2.95, "HISS": 3.02, "r²SCAN": 2.79}, "longest_move_of_an_atom_Å": {"HSE06": 0.21, "DD-r²SCAN": 0.22, "HISS": 0.22, "r²SCAN": 0.21}, "part_of_each_relaxation_energy_from_ions_beyond_the_cell_eV": 0.3, "states": [{"charge": 1, "net_spin_μB": 1, "structure_in_HSE06": "One Ge lies 0.91 Å from a 4-fold site of Ga, with 3 O at 1.81 Å and 1 Cl at 2.53 Å. One Cl lies 0.36 Å from a 3-fold site of O, with 2 Ga at 2.38 Å, 1 Ge at 2.53 Å and 8 O at 2.89 to 2.95 Å. Those two atoms are 2.53 Å apart.", "relaxation_energy_eV": {"HSE06": 1.34, "DD-r²SCAN": 1.47, "HISS": 1.55, "r²SCAN": 1.2}, "phonon_energy_meV": {"HSE06": 31, "DD-r²SCAN": 32, "HISS": 32, "r²SCAN": 28}, "Huang_Rhys_factor": {"HSE06": 38.0, "DD-r²SCAN": 41.0, "HISS": 43.0, "r²SCAN": 36.0}}, {"charge": 0, "net_spin_μB": 0, "structure_in_HSE06": "One Ge lies between the sites, with 3 O at 1.86 Å and 1 Ga at 2.40 Å. One Cl lies 0.34 Å from a 3-fold site of O, with 2 Ga at 2.34 Å, 1 Ge at 2.78 Å and 8 O at 2.90 to 2.97 Å. A 4-fold site of Ga is empty, 1.12 Å from the Ge and 1.66 Å from the Cl. Those two atoms are 2.78 Å apart.", "relaxation_is_a_rough_one_from_an_extended_curve_in": "HSE06 and r²SCAN", "relaxation_energy_eV": {"HSE06": 1.09, "DD-r²SCAN": 1.25, "HISS": 1.38, "r²SCAN": 0.86}, "phonon_energy_meV": {"HSE06": 36, "DD-r²SCAN": 38, "HISS": 39, "r²SCAN": 33}, "Huang_Rhys_factor": {"HSE06": 25.0, "DD-r²SCAN": 29.0, "HISS": 31.0, "r²SCAN": 20.0}}], "electron_capture": {"reaction": "Cl_O–Ge_Ga(+1) + e⁻ → Cl_O–Ge_Ga(0)", "centre": "attractive", "energy_released_eV": {"HSE06": 0.55, "DD-r²SCAN": 1.04, "HISS": 0.98, "r²SCAN": 0.24}, "barrier_on_the_curves_eV": {"HSE06": 0.08, "DD-r²SCAN": 0.01, "HISS": 0.04}, "Marcus's_barrier_eV": {"HSE06": 0.09, "DD-r²SCAN": 0.02, "HISS": 0.04, "r²SCAN": 0.15}, "absorbed_light_that_frees_the_carrier_eV": {"HSE06": 1.89, "DD-r²SCAN": 2.51, "HISS": 2.53, "r²SCAN": 1.44}, "doubts_on_the_cross_section": "A value over 1.6e-13 cm² passes what s-wave scattering allows at 300 K, so it only shows that the capture is very fast.", "direct_multiphonon_cross_section_at_300_K_cm²": {"HSE06": 1.5e-13, "DD-r²SCAN": 2.5e-12, "HISS": 8.3e-13, "r²SCAN": 1.4e-14}, "its_range_among_the_hybrids_in_decades": 1.2, "in_HSE06": {"coupling_eV_per_u½Å": 0.21, "coupling_taken_at": "Cl_O–Ge_Ga(0)", "Sommerfeld_factor_at_300_K": 7.7, "coefficient_at_300_K_cm³_per_s": 3.5e-06, "cross_section_cm²": {"150 K": 1.2e-13, "450 K": 1.8e-13}, "its_activation_energy_near_300_K_eV": 0.01}}, "hole_capture": {"reaction": "Cl_O–Ge_Ga(0) + h⁺ → Cl_O–Ge_Ga(+1)", "centre": "neutral", "energy_released_eV": {"HSE06": 3.66, "DD-r²SCAN": 4.5, "HISS": 4.41, "r²SCAN": 2.78}, "Marcus's_barrier_eV": {"HSE06": 1.24, "DD-r²SCAN": 1.82, "HISS": 1.48, "r²SCAN": 0.75}, "emitted_light_eV": {"HSE06": 2.32, "DD-r²SCAN": 3.03, "HISS": 2.86, "r²SCAN": 1.58}, "its_width_at_0_K_eV": {"HSE06": 0.57, "DD-r²SCAN": 0.59, "HISS": 0.6, "r²SCAN": 0.55}, "doubts_on_the_cross_section": "The coupling along the line is very weak, as it is where symmetry forbids it, so other vibrations, or a band just past the edge, may carry the capture.", "direct_multiphonon_cross_section_at_300_K_cm²": {"HSE06": "under 1e-24", "DD-r²SCAN": "under 1e-24", "HISS": "under 1e-24", "r²SCAN": 1.8e-23}, "in_HSE06": {"coupling_eV_per_u½Å": 0.002, "coupling_taken_at": "Cl_O–Ge_Ga(0)", "Sommerfeld_factor_at_300_K": 1.0}}, "agreement_between_methods": {"the_level_lies": {"in the gap's upper half": "HSE06, DD-r²SCAN, HISS and r²SCAN"}, "the_lower_barrier_on_the_curves_is": {"the electron's": "HSE06, DD-r²SCAN, HISS and r²SCAN"}, "the_electron's_capture_is": {"not inverted": "HSE06, DD-r²SCAN, HISS and r²SCAN"}, "the_hole's_capture_is": {"inverted": "HSE06, DD-r²SCAN, HISS and r²SCAN"}, "range_of_λ_among_the_hybrids_as_percent_of_its_mean": 19}, "atoms_in_HSE06": {"orbital_that_takes_the_carrier": "By Löwdin's projections at x = 0.5 and one k-point, which can make like atoms differ, it has 34% on Ge1 (mostly s), 8% on O2 (mostly p), 8% on O3 (mostly p), 6% on O1 (mostly p), 6% on Ga3 (mostly p) and 6% on O4 (mostly p), and 6% on the half of the atoms that is furthest from the defect.", "bonds_and_near_distances_that_change_most_Å_from_+1_to_0": ["Ga3–Ge1 2.729 → 2.399", "Ge1–Cl1 2.535 → 2.779", "Ga5–O5 2.003 → 1.922", "Ga3–O5 1.889 → 1.963", "Ga4–O1 2.043 → 1.973", "Ga3–O6 1.865 → 1.916"], "columns": "atom | place at x = 0, in Å from the defect's middle | move to x = 1, in Å | moments at x = 0 and 1, in μB | Bader charges likewise", "nearest_atoms": ["Ge1 | -0.52 0.00 -1.16 | -0.06 0.00 -0.20 | 0.36 0.00 | 1.93 1.53", "Cl1 | 0.52 0.00 1.16 | 0.01 0.00 0.04 | 0.00 0.00 | -0.65 -0.65", "O1 | 1.21 0.00 -1.70 | 0.04 0.00 0.01 | 0.09 0.00 | -1.32 -1.34", "O2 | -1.21 -1.56 -0.56 | -0.01 0.02 0.03 | 0.10 0.00 | -1.30 -1.33", "O3 | -1.21 1.56 -0.56 | 0.00 -0.02 0.02 | 0.10 0.00 | -1.30 -1.33", "Ga1 | -0.10 1.66 2.75 | 0.02 -0.01 -0.01 | 0.00 0.00 | 2.01 2.01", "Ga2 | -0.10 -1.66 2.76 | 0.01 0.01 -0.01 | 0.00 0.00 | 2.02 2.01", "O4 | -0.55 1.53 -3.38 | 0.07 0.11 -0.16 | 0.05 0.00 | -1.34 -1.35", "O5 | -2.93 0.00 -2.36 | -0.10 0.00 -0.02 | 0.05 0.00 | -1.35 -1.35", "O6 | -0.56 -1.53 -3.38 | 0.07 -0.10 -0.16 | 0.05 0.00 | -1.34 -1.35", "Ga3 | -1.58 0.00 -3.67 | 0.10 0.00 0.09 | 0.05 0.00 | 1.93 1.84", "Ga4 | 3.11 0.00 -0.93 | -0.03 0.00 0.01 | 0.01 0.00 | 2.05 2.05", "Ga5 | -4.82 0.01 -3.04 | -0.01 0.00 -0.02 | 0.01 0.00 | 2.05 2.04"]}, "curves_in_HSE06": {"columns": "x | Q in u½Å | the cell's energy in eV above its own minimum, of Cl_O–Ge_Ga(+1) | of Cl_O–Ge_Ga(0). Brackets mark a point that the curve leaves out, as one charge's electrons are changing their state there or before it, and a dash one that wasn't obtained.", "points": ["-2.06 | -5.81 | 2.785 | –", "-1.56 | -4.40 | 1.449 | (2.310)", "-0.38 | -1.08 | 0.121 | (1.032)", "0.00 | 0.00 | 0.000 | (0.722)", "0.25 | 0.71 | 0.059 | 0.487", "0.50 | 1.41 | 0.244 | 0.253", "0.75 | 2.12 | 0.567 | 0.072", "1.00 | 2.83 | 1.040 | 0.000", "1.36 | 3.84 | 2.005 | 0.185", "1.64 | 4.62 | 3.001 | 0.626", "1.92 | 5.44 | 4.301 | 1.425", "2.21 | 6.25 | 5.904 | 2.630"]}, "host_crystal": {"primitive_cell_Å": ["0.0000 3.0398 0.0000", "-1.3888 0.0000 5.6410", "6.1283 -1.5199 0.0022"], "supercell_matrix": [[-2, -2, -1], [-4, 1, 0], [1, -1, -2]], "nearest_image_Å": 12.6, "means_over_directions_in_r²SCAN": {"optical_permittivity": 3.78, "static_permittivity": 11.0, "mean_longitudinal_optical_phonon_meV": 80}, "masses_of_one_band_and_valley_in_HSE06": {"electron": {"density_of_states": 0.27, "harmonic_mean": 0.27}, "hole": {"density_of_states": 3.7, "harmonic_mean": 3.6}}}, "notes_on_the_results": {"notes_with_values_in_HSE06_unless_they_name_another_method": ["Cl_O–Ge_Ga(+1) is never the lowest charge (a negative U), by at least 0.18 eV: +2 and 0 are equal at 3.84 eV from the valence band's edge, though their lowest states and its own aren't all on one kind of site.", "In Cl_O–Ge_Ga(0), Ge has left its site.", "In the search for starts this pair at +1 and 0 lay above its separated parts at every Fermi level, so there it isn't bound, and would last only while they can't move."]}, "run_times": ["HSE06 relaxation and search for lower electronic states in our DFT code, 3 runs (170 atoms): 23 to 31 s each on one H100.", "HSE06 in our DFT code: both charges' relaxations, the points of both curves, and the searches for lower electronic states (170 atoms): 212 s on one H100.", "HSE06 relaxation of the perfect supercell, and band edges in the primitive cell, in our DFT code (170 atoms): 19 s on one H200.", "HSE06 electron–phonon couplings with the band edges in our DFT code (170 atoms): 172 s on one H100.", "DD-r²SCAN in our DFT code: both charges' relaxations, the points of both curves, and the searches for lower electronic states (170 atoms): 259 s on one H100.", "DD-r²SCAN relaxation of the perfect supercell, and band edges in the primitive cell, in our DFT code (170 atoms): 17 s on one H200.", "HISS in our DFT code: both charges' relaxations, the points of both curves, and the searches for lower electronic states (170 atoms): 347 s on one H100.", "HISS relaxation of the perfect supercell, and band edges in the primitive cell, in our DFT code (170 atoms): 51 s on one H200.", "r²SCAN in our DFT code: both charges' relaxations, the points of both curves, and the searches for lower electronic states (170 atoms): 911 s on 32 vCPUs (Intel Xeon 6975P-C).", "r²SCAN relaxation of the perfect supercell, and band edges in the primitive cell, in our DFT code (170 atoms): 20 s on 32 vCPUs (AMD EPYC)."]}